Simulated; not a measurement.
{"formula": "AlN", "space_group": "P6_3mc", "property": "point defect", "of": {"defect": "Si on Al's site", "site": ["Al", "2a", 0, 0, 0]}, "method": {"name": "HSE06 supercell at one k-point, with the atoms held where r²SCAN left them after a search in PBEsol, and corrected for its size", "program": "VASP 6.6.1, with our DFT code for the band gap and the permittivities, and pydefect 0.10.1 for the correction", "known_error": "Twenty donors' levels were 0.13 eV from measured ones on average, but the eight deeper than 0.1 eV were 0.3 off and the worst 1.2."}, "notes": ["Charges from +1 to −1 were calculated, in a supercell of 96 atoms whose images lie 10.0 Å apart. There, at one mean-value k-point, away from Γ, VASP relaxed twelve defect structures with PBEsol, and then, with r²SCAN, the best at each charge that the defect held. A relaxation stops, often at its first step in the second functional, once it is predicted to gain under 4 meV more in the first or 8 meV in the second, and that gain is counted. One that runs out of steps may have up to 50 meV left. The size correction (after Kumagai and Oba) uses a static permittivity of 7.9 to 8.5 by axis. Of two sites it is on the one that is lowest at a charge of +1, by 0.01 eV in PBEsol. Its other charges were started only there, and on another site its levels may differ.", "Only the nearest neighbours are listed, so longer bonds may be left out.", "The remaining notes are on the crystal's structure and ground state.", "A crystal with this formula and space group has been made, but this one began from another, predicted structure, and needn't have the same arrangement of atoms.", "The gap in r²SCAN is typically 20 to 30% too narrow, by our tests."], "caution": "Some of these results are doubtful; see the notes after them.", "values": {"host_band_gap_eV": 5.31, "stable_charges": null, "transition_levels": [{"charges": "+1/-1", "above_valence_band_eV": null, "below_conduction_band_eV": null}]}, "structure": {"cell": {"a": 3.097, "c": 10.034}, "sites": [["Al", "2a", 0, 0, 0], ["Al", "2b", "1/3", "2/3", 0.2489], ["N", "2a", 0, 0, 0.3105], ["N", "2b", "1/3", "2/3", 0.0605]], "relaxed_in": "r²SCAN", "starting_structure": "a calculated one from the Open Quantum Materials Database"}, "ground_state": {"method": "r²SCAN", "program": "our DFT code", "energy_above_hull_meV_per_atom": 13, "magnetic_order": "none"}, "notes_on_the_results": {"notes": ["VASP then ran HSE06 on three of the defect's structures and on the perfect cell, with the atoms held. Those are the states that were stable in r²SCAN or might become so, and the hybrid hasn't tested any other charge. The valence-band top is the perfect cell's highest level, moved by r²SCAN's step from its k-point to the true top, and the gap of 5.3 eV is HSE06's by our DFT code.", "As the Fermi level rises through the gap, the defect's charge seems to go from +1 to −1. (+1/−1) isn't settled: at a charge of 0, the search for a trapped electron found only one that has at most a quarter of its orbital on any one atom, and whose depth this method can't give. Whatever that state's energy, the charges +1 and −1 cross 5.17 eV above the valence-band top and 0.13 eV below the conduction-band bottom, so the donor level is at least that deep. The charge of −1 may not be stable at all, since the state at a charge of 0 may lie lower.", "Counting from the valence-band top, the study from r²SCAN's energies, in the same gap, has (+1/0) not settled; (0/−1) not settled. Not all of that study's levels are settled.", "At a charge of +1, it has 4 N at 1.78 Å, where Al had 4 N at 1.89 Å. At a charge of −1, it has 4 N at 1.82 to 2.09 Å, where Al had 4 N at 1.89 Å, and lies 0.4 Å off the site.", "In HSE06 some of the charge is in a band at a charge of 0, so that state is left out.", "These further numbers aren't settled. A state at a charge of 0 isn't counted, since some of the charge is in a band. If it is counted, then by HSE06's own states, at +1, 0 and −1, (+1/0) lies 0.03 eV inside the conduction band. The energy of an electron in a wide orbital depends on the cell. At its one k-point, the perfect crystal's lowest empty level lies 0.50 eV above the conduction-band bottom, and the electron gains up to 0.13 eV by exchange with itself.", "HSE06 often makes so wide a gap too narrow, by a few tenths of an eV or, in the widest, by over 2 eV, so levels may lie further from one edge or both than is given, and one just inside the true gap may be missed.", "The remaining notes are on the crystal's structure and ground state.", "The crystal lies 13 meV per atom above another structure of this formula, a measured one (COD 9008860) in space group P6_3mc too but with its atoms arranged differently."]}, "run_times": {"this_property": ["Our DFT code, r²SCAN single point (8 atoms, 192 k-points): 7 s on 4 vCPUs (AMD EPYC).", "Our DFT code, HSE06 single point (8 atoms, 72 k-points): 8 s on 16 vCPUs (AMD EPYC).", "Our DFT code, r²SCAN single point with band energies (8 atoms, 300 k-points, bands at 4 k-points): 7 s on 4 vCPUs (AMD EPYC).", "Our DFT code, r²SCAN DFPT Γ-point phonons, permittivity and Born charges with their ground state (8 atoms, 192 k-points, further k-points of its own for the field's response): 11 s on 16 vCPUs (AMD EPYC).", "pydefect, finite-size charge corrections, 19 runs: 2 to 4 s each on 4 vCPUs (AMD EPYC), summing to 46 s.", "Its runs, timed or not, include those on the perfect crystal, and the semilocal search for the defect's structures."]}}